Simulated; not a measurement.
{"formula": "C20H32Cl9In3P4", "space_group": "P1", "property": "surface energy and band edges", "of": {"face": "(0 1 0)", "terminations": ["Cl, with Cl at 0.80 Å beneath it as cut", "H, with 2 H at 0.13 Å, H at 0.46 Å and C3H at 1.04 Å beneath it as cut"]}, "method": {"name": "r²SCAN+rVV10 on a slab", "program": "dft"}, "notes": ["The cut isn't flat, but goes round some atoms.", "The cut breaks no bond between nearest neighbours.", "The slab's two sides differ, so its energy and stress are their means, and any pair of numbers is in the order of the terminations.", "The slab is bare and stoichiometric. A learned potential (PET-OMat) chose its cut.", "The remaining notes are on the crystal's structure and ground state.", "The gap in r²SCAN+rVV10 is typically 20 to 30% too narrow, by our tests."], "caution": "Some of these results are doubtful; see the notes after them.", "structure": {"cell": {"a": 8.029, "b": 9.342, "c": 12.77, "alpha": 102.39, "beta": 93.37, "gamma": 93.09}, "sites": [["In", "1a", 0.0053, 0.0007, 0.003], ["In", "1a", 0.0903, 0.482, 0.5936], ["In", "1a", 0.6742, 0.3988, 0.4385], ["C", "1a", 0.1429, 0.5563, 0.8944], ["C", "1a", 0.1432, 0.0798, 0.4893], ["C", "1a", 0.1827, 0.6696, 0.1954], ["C", "1a", 0.2445, 0.7975, 0.2673], ["C", "1a", 0.2607, 0.54, 0.1924], ["C", "1a", 0.2935, 0.2166, 0.7036], ["C", "1a", 0.3234, 0.2236, 0.2418], ["C", "1a", 0.3582, 0.3481, 0.7741], ["C", "1a", 0.3729, 0.0871, 0.7035], ["C", "1a", 0.3844, 0.7954, 0.3358], ["C", "1a", 0.402, 0.536, 0.2608], ["C", "1a", 0.4318, 0.6636, 0.8003], ["C", "1a", 0.4649, 0.666, 0.3338], ["C", "1a", 0.5014, 0.3457, 0.8412], ["C", "1a", 0.5141, 0.0865, 0.7714], ["C", "1a", 0.5788, 0.2161, 0.8402], ["C", "1a", 0.5947, 0.3173, 0.1298], ["C", "1a", 0.6185, 0.8005, 0.5481], ["C", "1a", 0.8159, 0.7528, 0.3605], ["C", "1a", 0.9419, 0.1298, 0.6755], ["P", "1a", 0.1091, 0.2093, 0.6122], ["P", "1a", 0.2638, 0.5213, 0.7776], ["P", "1a", 0.4947, 0.3613, 0.2554], ["P", "1a", 0.6502, 0.6721, 0.4242], ["H", "1a", 0.0389, 0.0825, 0.4309], ["H", "1a", 0.0445, 0.469, 0.8867], ["H", "1a", 0.0734, 0.6713, 0.1416], ["H", "1a", 0.0864, 0.6606, 0.8977], ["H", "1a", 0.1497, 0.9685, 0.5022], ["H", "1a", 0.1829, 0.8984, 0.2692], ["H", "1a", 0.2226, 0.562, 0.9676], ["H", "1a", 0.2596, 0.1151, 0.4593], ["H", "1a", 0.2095, 0.4407, 0.1366], ["H", "1a", 0.2416, 0.2226, 0.1704], ["H", "1a", 0.2522, 0.2469, 0.3128], ["H", "1a", 0.3231, -0.0148, 0.6505], ["H", "1a", 0.3757, 0.1167, 0.2338], ["H", "1a", 0.3774, 0.766, 0.7935], ["H", "1a", 0.4326, 0.8963, 0.3908], ["H", "1a", 0.495, 0.6795, 0.8803], ["H", "1a", 0.5215, 0.635, 0.7396], ["H", "1a", 0.504, 0.7643, 0.5796], ["H", "1a", 0.5025, 0.3104, 0.0622], ["H", "1a", 0.5542, 0.4465, 0.8944], ["H", "1a", 0.5747, -0.0145, 0.7711], ["H", "1a", 0.6099, 0.9119, 0.5355], ["H", "1a", 0.6484, 0.2111, 0.1238], ["H", "1a", 0.6899, 0.2164, 0.8927], ["H", "1a", 0.6951, 0.3997, 0.1277], ["H", "1a", 0.725, 0.7985, 0.605], ["H", "1a", 0.7849, 0.8618, 0.3506], ["H", "1a", 0.8298, 0.6831, 0.2817], ["H", "1a", 0.8253, 0.1243, 0.6261], ["H", "1a", 0.929, 0.1993, 0.7545], ["H", "1a", 0.9328, 0.7593, 0.4098], ["H", "1a", 0.9715, 0.0202, 0.685], ["Cl", "1a", 0.0032, 0.2528, 0.992], ["Cl", "1a", 0.1088, 0.741, 0.5871], ["Cl", "1a", 0.2877, 0.9392, 0.0036], ["Cl", "1a", 0.3828, 0.4389, 0.5174], ["Cl", "1a", 0.6562, 0.1392, 0.4429], ["Cl", "1a", 0.7865, 0.4786, 0.642], ["Cl", "1a", 0.8468, 0.8507, 0.8531], ["Cl", "1a", 0.8867, 0.9811, 0.1656], ["Cl", "1a", 0.9774, 0.4028, 0.3901]], "relaxed_in": "r²SCAN+rVV10", "starting_structure": "a measured one from the Crystallography Open Database", "slab": {"atoms": 204, "thickness_A": 27.3, "surface_cell": {"a": 8.03, "b": 12.77, "gamma": 86.6}}}, "values": {"mean_surface_energy_J_per_m2": null, "ionisation_energy_eV": null, "electron_affinity_eV": null}, "ground_state": {"method": "r²SCAN+rVV10", "program": "dft", "energy_above_hull_meV_per_atom": 64, "magnetic_order": "none"}, "notes_on_the_results": {"notes": ["As cut, the slab has an electric field inside, from a polar cut or from charge that passes between its sides, and it wasn't relaxed. Another termination of this face needn't have one. Such a field tilts a slab's levels, and makes its energy depend on its thickness. So its figures are unreliable, and none is given as a value."], "on_the_method": {"known_error": "None applies, since it gives no value."}}, "run_times": {"this_property": ["The learned potential PET-OMat, first guess at the structure, which DFT may not use (68 atoms): 74 s on 4 vCPUs (AMD EPYC).", "The learned potential PET-OMat, screening and relaxations of candidate slabs, 11 runs: from 8 s (at most 128 atoms) to 19 min (at most 200 atoms, 11 faces) on 16 vCPUs, summing to 50 min.", "r²SCAN+rVV10 single point, 23 runs: from 30 s (68 atoms, 24 k-points) to 16 min (204 atoms, 30 k-points, cell with vacuum) on 16 vCPUs, summing to 89 min.", "r²SCAN+rVV10 single point with band energies, 2 runs (68 atoms, bands at 1 k-point): 18 s (8 k-points) and 29 s (12 k-points) on 16 vCPUs (Intel Xeon).", "HSE06 single point with band energies (68 atoms, 6 k-points, bands at 4 k-points): 1.7 min on 32 vCPUs (Intel Xeon).", "Together these used 38 vCPU-hours.", "These runs were for 8 cuts of its faces together."]}}